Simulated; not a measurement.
{"title": "HF replacing NH₂ on (*N)₂(*NH)Si(NH₂), with a neighbouring group of the surface as the proton's relay, on amorphous Si₃N₄ with 4.3 NH₂ and 4.3 NH per nm², at site 2", "sort": "exchange of an end group", "process": "chemical etching, by neutral molecules or atoms in a vacuum, with no ions, light or solvent", "equation": "(*N)₂(*NH)Si(NH₂) + HF(g) → (*N)₂(*NH)SiF + NH₃(g)", "notation": "A star marks an atom that is bound to the rest of the solid, a dot a dangling bond, and (g) one molecule or atom in the gas.", "surface": "amorphous Si₃N₄ with 4.3 NH₂ and 4.3 NH per nm². The values are those of this slab's site 2 alone, and a glass's other sites can differ widely, even with the same formula.", "molecules": ["HF, hydrogen fluoride"], "series": [{"series": "A molecule breaks one of a surface atom's bonds (the etchant: HF; the surface: amorphous Si₃N₄ with 4.3 NH₂ and 4.3 NH per nm²; the site: 2; the bond: to NH₂; the atom's end groups: (NH₂); the atom's bonds to the solid: 3)", "what_changes": "the proton's relay", "here": "a group of the surface"}, {"series": "A molecule breaks one of a surface atom's bonds (the etchant: HF; the proton's relay: a group of the surface; the atom's end groups: (NH₂); the atom's bonds to the solid: 3; the kind of bond: an end group's)", "what_changes": "the surface and its site", "here": "amorphous Si₃N₄ with 4.3 NH₂ and 4.3 NH per nm²; site 2; (*N)₂(*NH)Si(NH₂); bond to NH₂"}], "method": {"slab": "The slab was cut from a glass that learned NEP potentials quenched from the melt, and that r²SCAN+rVV10 relaxed to zero stress. Its lower part is held, and the cut bonds there are capped with H. The learned PET-MAD-S 1.6 annealed both the glass and the slab's top, and r²SCAN+rVV10 then chose among several forms. For this record DFT relaxed all but the 39 held atoms of the slab's 105 (Si₃₁N₄₆H₂₈), in a periodic cell of 10.73 by 10.87 Å at 87° (1.16 nm²) that is 25 Å high. The cell's sides and the held atoms' places were set beforehand, with our DFT code, another plane-wave PAW code.", "dft": "Plane-wave PAW DFT in VASP 6.6.1, with a cutoff of 500 eV, the Γ point alone, Gaussian smearing of 0.01 eV and a dipole correction. Each gas is one molecule in a box, at the same cutoff. The PAW datasets are VASP's F_GW_new, H_GW, N_GW_new and Si, whose projectors are applied in real space on slabs. Structures were converged on r²SCAN+rVV10's own forces, to 0.03 eV/Å unless a doubt says otherwise, by our optimiser, in which a learned potential only chooses the next point. Each energy is then a single point from a fresh start, with its total moment held at a whole number. Where a closed shell on a slab had orbitals that polarise easily, or a narrow gap, a start with opposed moments was tried too, and a triplet if that won, if the gap was narrow or, in r²SCAN+rVV10, if one atom had filled and empty levels close together. A molecule with a small gap was tried at other total moments. Other methods began from r²SCAN+rVV10's moments, and on a slab kept an open shell's total. The lowest state is given, and that search can miss a lower one. The values in HSE06-D3(BJ), rev-vdW-DF2 and RPBE are such single points on r²SCAN+rVV10's structures, and not those methods' own minima or saddles. RPBE has no dispersion term, so can put a state that dispersion binds, as it does a large adsorbed molecule, far too high. Short launches in RPBE start each run, seed its spins, and print the charges of r²SCAN+rVV10's orbitals, which they then hold still. Their energies and forces, of which VASP can warn, aren't used. HSE06's exact exchange is on VASP's coarser grid (PRECFOCK = Fast), which by an estimate puts about 1% of such cases off by 0.02 to 0.05 eV, or over 10% of a small value.", "search": "Paths were searched with the potential PET-MAD (PET-MAD-S 1.6, learned from r²SCAN without spin), with D3(BJ) added. From 1 choice of reacting atoms it relaxed 152 poses with the bonds half made, tried to climb from 4 of them to saddles, and drove the bonds from 42 other starts, and found 1 path. One of the lowest paths was then tried in DFT. Each saddle has a negative curvature in DFT, and was followed down on both sides. A lower path, or another reaction altogether, may exist. Any barrier between the gas and the path's start wasn't searched for in DFT. Beside those counts, a second search from 21 new starts, with another learned potential, offered DFT no further path. The lowest product was also sought by a second search, from new starts. Paths were only sought at the bonds that have a relay nearby, but products at any of the site's like bonds. Adsorbed forms were then sought again, by 113 relaxations on PET-MAD, this time also keeping those in which a proton passes to a base. Some began on the nearby NH₂ groups, which was only tried for hydrogen halides. DFT relaxed 3 of the new forms, which gave the adsorbed complex.", "zero_point_terms": "They are harmonic, from the vibrations of 14 atoms at and around the reacting bonds, with all the others held. DFT's are from central differences of 0.03 Å, which soften the turning of an X–H, so that a free H₂'s or HF's reads up to about 200i cm⁻¹. "}, "known_errors": ["Where 17 saddles from the same search were set against experiments, mostly for small molecules on silicon and metals, r²SCAN+rVV10's energy from the gas was off by 0.38 eV on average (70% of their mean size), and too low in 16. Against seven measured activation energies of eliminations from silanes, halodisilanes and germanes in the gas, r²SCAN+rVV10 with zero-point terms was off by 0.18 eV on average (8%), and missed our mark on the changes between like reactions (0.28 eV off, or about 100% of their mean size). On those molecules ωB97M-V (7%) and CCSD(T) (5%) met our marks. The highest step of one atom's removal didn't predict the measured activation energies of eight whole etches of Si and SiO₂, and missed our mark. Three of those, all by halogens or their atoms, had a stage for which no path to a stable product was found, and the other five were off by 0.8 eV on average (about 80%). These checks, and any counts of repeated searches, are from calculations in our DFT code, another code. The quickest 26 of 28 steps that were searched afresh in both codes had the same sort of outcome, though in one a search found only a part of the path. Their r²SCAN+rVV10 barriers and other energies differed by a mean 0.018 eV (under 2%), and by at most 0.05 eV but for two reaction energies (0.13 and 0.28 eV), whose searches probably found different products. The other 2 weren't compared.", "In a random 44 steps with a whole barrier, a harder search from another seed moved that by a mean 0.04 eV (3%), and lowered no highest saddle by over 0.05 eV, but in two it found only a barrier 0.3 or 0.5 eV (5 or 48%) higher. Of eight with a partial or stray path, it lowered one by 1.05 eV (75% of those barriers' mean). Of 11 with no barrier, it gave a saddle in one. ", "Energies are electronic ones, extrapolated to no smearing, with no zero-point, thermal or entropy terms and no spin–orbit coupling. They hold for this slab and coverage, and the slab's size wasn't varied for this case.", "A lower adsorbed form may still lie nearby. "], "doubts": ["This is one patch of 1.2 nm² of one glass, whose sites differ from each other and from other patches'. Its top has tetrahedra that share an edge, which may be unusually reactive.", "Some of these results are doubtful; see the notes after them."], "reacting_bonds": {"mechanism_searched": "The reacting Si atom gains F, and the N atom from which it parts gains H. The proton goes by way of a neighbouring group of the surface, which takes it and gives up one of its own.", "site_and_mechanism": "by a relay", "bonds_to_form": ["Si62–F106", "N91–H107", "N94–H92"], "bonds_to_break": ["F106–H107", "N91–H92", "Si62–N94"]}, "outcome": "Two saddles were found on the path.", "values": [{"quantity": "barrier, with further reactions", "definition": "The energy of saddle 2 less that of intermediate 2. It's the path's largest rise from a minimum to a later saddle. It isn't that of the equation as written, since other bonds have changed too (in intermediate 2, N48–Si62 parted).", "eV": {"r²SCAN+rVV10": 1.38, "HSE06-D3(BJ)": 1.4, "rev-vdW-DF2": 1.2, "RPBE": 1.42}, "agreement": "The slab's 3 methods with dispersion span 0.20 eV, or 14% of r²SCAN+rVV10's value.", "zero_point_term_to_add_eV": {"r²SCAN+rVV10": -0.05}}, {"quantity": "saddle's energy from the gas", "definition": "The energy of saddle 1 less that of the reactants apart. It's negative where the saddle lies below the gas's level.", "eV": {"r²SCAN+rVV10": 0.34, "HSE06-D3(BJ)": 0.46, "rev-vdW-DF2": 0.28, "RPBE": 0.68}, "agreement": "The slab's 3 methods with dispersion agree on the sign, and span 0.18 eV, or 53% of r²SCAN+rVV10's value. RPBE, without dispersion, has the same sign as r²SCAN+rVV10.", "zero_point_term_to_add_eV": {"r²SCAN+rVV10": 0.13}}, {"quantity": "reverse barrier, with further reactions", "definition": "The energy of saddle 1 less that of intermediate 2. It's the largest such rise on the way back from the path's end. Each method takes its own largest such value, among the sound states that it calculated, so in rev-vdW-DF2 and RPBE it's from the path's end to saddle 1. It isn't that of the equation as written, since other bonds have changed too (in intermediate 2, N48–Si62 parted).", "eV": {"r²SCAN+rVV10": 1.79, "HSE06-D3(BJ)": 1.77, "rev-vdW-DF2": 1.5, "RPBE": 1.73}, "agreement": "The slab's 3 methods with dispersion span 0.29 eV, or 16% of r²SCAN+rVV10's value.", "zero_point_term_to_add_eV": {"r²SCAN+rVV10": -0.06}}, {"quantity": "adsorption energy", "definition": "The energy of the adsorbed complex less that of the reactants apart. It's negative where the gas binds, and includes a proton's move to a base. Only places near the reacting sites were searched.", "eV": {"r²SCAN+rVV10": -0.93, "HSE06-D3(BJ)": -0.86, "rev-vdW-DF2": -0.92, "RPBE": -0.54}, "agreement": "The slab's 3 methods with dispersion agree on the sign, and span 0.07 eV, or 8% of r²SCAN+rVV10's value. RPBE, without dispersion, has the same sign as r²SCAN+rVV10.", "zero_point_term_to_add_eV": {"r²SCAN+rVV10": 0.12}}, {"quantity": "reaction energy", "definition": "The energy of the products apart less that of the reactants apart. It's negative where the step releases energy. The surface after was relaxed from this path's end, and may not be in its lowest form.", "eV": {"r²SCAN+rVV10": -0.98, "HSE06-D3(BJ)": -0.86, "rev-vdW-DF2": -0.89, "RPBE": -1.08}, "agreement": "The slab's 3 methods with dispersion agree on the sign, and span 0.12 eV, or 12% of r²SCAN+rVV10's value. RPBE, without dispersion, has the same sign as r²SCAN+rVV10.", "zero_point_term_to_add_eV": {"r²SCAN+rVV10": 0.03}}, {"quantity": "reaction energy before anything leaves", "definition": "The energy of the path's end less that of the reactants apart.", "eV": {"r²SCAN+rVV10": -1.32, "HSE06-D3(BJ)": -1.22, "rev-vdW-DF2": -1.23, "RPBE": -1.05}, "agreement": "The slab's 3 methods with dispersion agree on the sign, and span 0.10 eV, or 8% of r²SCAN+rVV10's value. RPBE, without dispersion, has the same sign as r²SCAN+rVV10.", "zero_point_term_to_add_eV": {"r²SCAN+rVV10": 0.09}}, {"quantity": "desorption energy of what leaves", "definition": "The energy of the products apart less that of the path's end. It includes the surface's relaxation afterwards, and no barrier to it was searched for.", "eV": {"r²SCAN+rVV10": 0.35, "HSE06-D3(BJ)": 0.36, "rev-vdW-DF2": 0.33, "RPBE": -0.03}, "agreement": "The slab's 3 methods with dispersion agree on the sign, and span 0.03 eV, or 9% of r²SCAN+rVV10's value.", "zero_point_term_to_add_eV": {"r²SCAN+rVV10": -0.06}}], "rate_constants": {"about": "log₁₀ of rates in s⁻¹ over one saddle at one site, by harmonic transition-state theory. Each takes its method's energies, and r²SCAN+rVV10's quantum vibrations of the atoms that the zero-point terms cover, with those under 50 cm⁻¹ raised to that. The spread is that of the methods with dispersion. It isn't the whole error, since tunnelling, other paths, anharmonic motion and the other atoms' entropy are left out. None is given where a barrier is too low for the theory, or from a molecule that the method binds by under 3kT. They haven't been checked against measurements, and aren't rates of growth or etching.", "tables": [{"of": "From the gas over saddle 1. It's for a free site and an ideal gas at 1 Torr, and holds while adsorbed molecules mostly desorb again. None is given where they would mostly fill the site.", "rates": [{"celsius": 250, "log10_per_second": {"r²SCAN+rVV10": -2.6, "HSE06-D3(BJ)": -3.7, "rev-vdW-DF2": -1.9, "RPBE": -5.8}, "spread_in_decades": 1.8}, {"celsius": 600, "log10_per_second": {"r²SCAN+rVV10": -1.0, "HSE06-D3(BJ)": -1.7, "rev-vdW-DF2": -0.6, "RPBE": -2.9}, "spread_in_decades": 1.1}]}]}, "notes": ["In the adsorbed complex a proton is already shared or has passed to a base, and no other bond has changed. That is the lowest state found before the highest saddle.", "Where two minima follow each other on the path, the saddle between them wasn't located. They can differ in conformation or in bonding.", "A separate search over sites and conformers found no product of this equation alone that lies more than 0.05 eV below this path's."], "states": {"about": "All of these are r²SCAN+rVV10's, unless a key names another method. An atom's number is its place in the cell, and a bonded neighbour is any atom within about 1.3 times the sum of the covalent radii, which at a saddle can be a mere contact. Energies count from the surface before the step, with any arriving gas far away. An imaginary wavenumber is from DFT's curvature along a direction that the optimiser's model gave, so its size is roughly a lower limit. Stiff vibrations are the harmonic ones above 1300 cm⁻¹, of the atoms around the reacting bonds alone. A slab's gap and edges are those of the whole thin slab at its k-points, surface states and underside included, so they aren't the material's own. Where a molecule has no bound empty level, its LUMO is a state of its box. The dipole is the whole cell's, and is positive where its positive end is on top. Bader's charges are from VASP's smooth valence density, in basins that critic2 found, and in tests lay up to 0.23 e from those of our DFT code (about 6% of Si's, and 10% of H's). ", "in_order": [{"state": "the surface before the step", "is": "a minimum", "lengths_Å": {"N94–H92": 2.46, "N91–H92": 1.02, "Si62–N94": 1.71}, "stiff_vibrations_per_cm": [1530, 1589, 3445, 3518, 3522, 3554, 3645], "bonded_neighbours_Å": {"Si62": "N68 1.71, N94 1.71, N56 1.81, N48 1.85", "N91": "H92 1.02, H93 1.02, Si61 1.74", "H92": "N91 1.02", "N94": "H95 1.01, H96 1.01, Si62 1.71"}, "bader_charges_e": {"Si62": 3.07, "N91": -1.63, "H92": 0.41, "N94": -1.69}, "gap_eV": {"r²SCAN+rVV10": 3.74, "HSE06-D3(BJ)": 4.34}, "band_edges_from_the_vacuum_eV": {"r²SCAN+rVV10": {"highest_filled": -4.52, "lowest_empty": -0.78}, "HSE06-D3(BJ)": {"highest_filled": -5.17, "lowest_empty": -0.83}}, "dipole_e_Å": 0.48}, {"state": "the arriving gas", "is": "a molecule of HF", "lengths_Å": {"F106–H107": 0.92}, "stiff_vibrations_per_cm": [4055], "bonded_neighbours_Å": {"F106": "H107 0.92", "H107": "F106 0.92"}, "bader_charges_e": {"F106": -0.77, "H107": 0.77}, "homo_lumo_gap_eV": {"r²SCAN+rVV10": 9.72, "HSE06-D3(BJ)": 10.73}}, {"state": "the adsorbed complex", "is": "a minimum off the path, the lowest that was found before the step's heavy atoms react, which may lie at another site", "energy_eV": -0.93, "lengths_Å": {"F106–H107": 1.4, "H107–N91": 1.1, "F106–H89": 1.72}, "bonded_neighbours_Å": {"H89": "N65 1.03", "N91": "H92 1.02, H93 1.05, H107 1.10, Si61 1.81", "F106": "none", "H107": "N91 1.10"}, "bader_charges_e": {"H89": 0.53, "N91": -1.63, "F106": -0.81, "H107": 0.6, "sum over the atoms from the gas": -0.22}, "gap_eV": {"r²SCAN+rVV10": 3.85, "HSE06-D3(BJ)": 4.65}, "dipole_e_Å": 0.12}, {"state": "the path's start", "is": "a minimum", "energy_eV": -0.64, "lengths_Å": {"Si62–F106": 3.59, "N91–H107": 1.44, "N94–H92": 2.27, "F106–H107": 1.04, "N91–H92": 1.02, "Si62–N94": 1.74}, "bonded_neighbours_Å": {"Si62": "N68 1.70, N94 1.74, N56 1.80, N48 1.88", "N91": "H92 1.02, H93 1.02, Si61 1.77", "H92": "N91 1.02", "N94": "H96 1.01, H95 1.01, Si62 1.74", "F106": "H107 1.04", "H107": "F106 1.04"}, "bader_charges_e": {"Si62": 3.06, "N91": -1.62, "H92": 0.46, "N94": -1.65, "F106": -0.81, "H107": 0.68, "sum over the atoms from the gas": -0.13}, "gap_eV": {"r²SCAN+rVV10": 3.83, "HSE06-D3(BJ)": 4.56}, "dipole_e_Å": 0.16}, {"state": "saddle 1", "is": "a saddle", "energy_eV": 0.34, "lengths_Å": {"Si62–F106": 2.32, "N91–H107": 1.07, "N94–H92": 2.72, "F106–H107": 1.6, "N91–H92": 1.02, "Si62–N94": 1.75}, "angles_deg": {"H107–F106–Si62": 77, "N94–Si62–F106": 73, "F106–H107–N91": 171, "H92–N91–H107": 106, "N91–H92–N94": 89, "Si62–N94–H92": 100}, "imaginary_wavenumber_per_cm": 217, "bonded_neighbours_Å": {"Si62": "N68 1.71, N94 1.75, N56 1.84, N48 1.98", "N91": "H92 1.02, H93 1.06, H107 1.07, Si61 1.85", "H92": "N91 1.02", "N94": "H95 1.01, H96 1.01, Si62 1.75", "F106": "none", "H107": "N91 1.07"}, "bader_charges_e": {"Si62": 3.04, "N91": -1.59, "H92": 0.45, "N94": -1.63, "F106": -0.83, "H107": 0.57}, "gap_eV": {"r²SCAN+rVV10": 3.77, "HSE06-D3(BJ)": 4.48}, "dipole_e_Å": 0.21}, {"state": "intermediate 1", "is": "a minimum", "energy_eV": -1.44, "lengths_Å": {"Si62–F106": 1.62, "N91–H107": 1.03, "N94–H92": 3.16, "F106–H107": 3.53, "N91–H92": 1.02, "Si62–N94": 1.72}, "other_bonds_since_the_reactants": "N48–Si62 parted"}, {"state": "intermediate 2", "is": "a minimum", "energy_eV": -1.44, "lengths_Å": {"Si62–F106": 1.62, "N91–H107": 1.05, "N94–H92": 1.88, "F106–H107": 4.82, "N91–H92": 1.03, "Si62–N94": 1.72}, "bonded_neighbours_Å": {"Si62": "F106 1.62, N68 1.70, N56 1.71, N94 1.72", "N91": "H93 1.02, H92 1.03, H107 1.05, Si61 1.88", "H92": "N91 1.03", "N94": "H95 1.01, H96 1.02, Si62 1.72", "F106": "Si62 1.62", "H107": "N91 1.05"}, "bader_charges_e": {"Si62": 3.15, "N91": -1.55, "H92": 0.53, "N94": -1.65, "F106": -0.87, "H107": 0.54}, "gap_eV": {"r²SCAN+rVV10": 3.4, "HSE06-D3(BJ)": 4.0}, "dipole_e_Å": 0.57, "other_bonds_since_the_reactants": "N48–Si62 parted"}, {"state": "saddle 2", "is": "a saddle", "energy_eV": -0.07, "lengths_Å": {"Si62–F106": 1.65, "N91–H107": 1.02, "N94–H92": 1.04, "F106–H107": 2.78, "N91–H92": 1.83, "Si62–N94": 2.41}, "angles_deg": {"H107–F106–Si62": 87, "N94–Si62–F106": 69, "F106–H107–N91": 103, "H92–N91–H107": 103, "N91–H92–N94": 155, "Si62–N94–H92": 88}, "imaginary_wavenumber_per_cm": 229, "bonded_neighbours_Å": {"Si62": "F106 1.65, N68 1.71, N56 1.82, N48 1.95", "N91": "H107 1.02, H93 1.02, Si61 1.75", "H92": "N94 1.04", "N94": "H95 1.02, H96 1.02, H92 1.04", "F106": "Si62 1.65", "H107": "N91 1.02"}, "bader_charges_e": {"Si62": 3.05, "N91": -1.62, "H92": 0.53, "N94": -1.35, "F106": -0.87, "H107": 0.45}, "gap_eV": {"r²SCAN+rVV10": 3.63, "HSE06-D3(BJ)": 4.33}, "dipole_e_Å": 0.36}, {"state": "the path's end", "is": "a minimum", "energy_eV": -1.32, "lengths_Å": {"Si62–F106": 1.62, "N91–H107": 1.01, "N94–H92": 1.02, "F106–H107": 2.09, "N91–H92": 4.14, "Si62–N94": 4.79}, "bonded_neighbours_Å": {"Si62": "F106 1.62, N68 1.70, N56 1.78, N48 1.82", "N91": "H107 1.01, H93 1.02, Si61 1.72", "H92": "N94 1.02", "N94": "H95 1.01, H92 1.02, H96 1.02", "F106": "Si62 1.62", "H107": "N91 1.01"}, "bader_charges_e": {"Si62": 3.11, "N91": -1.67, "H92": 0.44, "N94": -1.26, "F106": -0.87, "H107": 0.45}, "gap_eV": {"r²SCAN+rVV10": 3.84, "HSE06-D3(BJ)": 4.54}, "dipole_e_Å": 0.31}, {"state": "the surface after the step", "is": "a minimum", "lengths_Å": {"Si62–F106": 1.61, "N91–H107": 1.01, "F106–H107": 2.05}, "stiff_vibrations_per_cm": [1577, 3486, 3566, 3606], "bonded_neighbours_Å": {"Si62": "F106 1.61, N68 1.70, N56 1.78, N48 1.82", "N91": "H107 1.01, H93 1.01, Si61 1.72", "F106": "Si62 1.61", "H107": "N91 1.01"}, "bader_charges_e": {"Si62": 3.11, "N91": -1.66, "F106": -0.86, "H107": 0.46}, "gap_eV": {"r²SCAN+rVV10": 3.85, "HSE06-D3(BJ)": 4.53}, "band_edges_from_the_vacuum_eV": {"r²SCAN+rVV10": {"highest_filled": -4.72, "lowest_empty": -0.87}, "HSE06-D3(BJ)": {"highest_filled": -5.37, "lowest_empty": -0.84}}, "dipole_e_Å": 0.35}, {"state": "the leaving gas", "is": "a molecule of NH₃", "lengths_Å": {"N94–H92": 1.01}, "stiff_vibrations_per_cm": [1661, 1662, 3443, 3564, 3565], "bonded_neighbours_Å": {"H92": "N94 1.01", "N94": "H96 1.01, H95 1.01, H92 1.01"}, "bader_charges_e": {"H92": 0.39, "N94": -1.2}, "homo_lumo_gap_eV": {"r²SCAN+rVV10": 6.21, "HSE06-D3(BJ)": 6.76}}]}, "structures": {"about": "Positions in Å of the reacting groups and the atoms that hold them, with the vacuum along +z. The minima and saddles are r²SCAN+rVV10's. The slab is periodic in its plane, so two bonded atoms may be printed a cell apart.", "the path's start": "N48 7.77 2.49 11.47; N56 4.74 1.27 12.20; Si61 9.43 2.77 12.23; Si62 6.44 1.74 12.55; N68 7.31 0.32 12.88; N91 8.99 3.09 13.92; H92 8.20 3.74 13.98; H93 9.79 3.49 14.41; N94 6.17 2.74 13.95; H95 5.22 2.61 14.28; H96 6.78 2.54 14.74; F106 8.53 1.16 15.41; H107 8.72 1.95 14.76", "saddle 1": "N48 7.84 2.48 11.45; N56 4.76 1.31 12.33; Si61 9.44 2.72 12.22; Si62 6.47 1.85 12.72; N68 7.38 0.41 12.85; N91 9.07 2.85 14.03; H92 8.86 3.80 14.32; H93 9.97 2.56 14.50; N94 6.29 3.40 13.51; H95 6.33 3.31 14.52; H96 6.90 4.13 13.15; F106 6.95 1.53 14.97; H107 8.28 2.24 14.42", "saddle 2": "N48 7.79 2.49 11.52; N56 4.76 1.31 12.28; Si61 9.45 2.76 12.29; Si62 6.46 1.76 12.75; N68 7.45 0.37 12.87; N91 9.11 3.12 13.96; H92 7.43 3.84 13.93; H93 9.87 3.67 14.36; N94 6.49 4.04 13.53; H95 5.84 4.22 14.28; H96 6.60 4.85 12.93; F106 6.26 1.83 14.38; H107 8.99 2.30 14.55", "the path's end": "N48 7.76 2.44 11.43; N56 4.73 1.26 12.21; Si61 9.41 2.79 12.30; Si62 6.44 1.73 12.45; N68 7.37 0.38 12.90; N91 8.95 3.32 13.87; H92 5.15 4.70 14.74; H93 9.78 3.39 14.45; N94 4.40 5.38 14.78; H95 4.61 6.04 15.53; H96 4.39 5.91 13.91; F106 6.26 2.73 13.70; H107 8.24 2.80 14.36"}, "notes_on_the_results": {"doubts": ["By intermediate 1, N48–Si62 parted too. The equation doesn't show that, and the energies include it."]}, "run_times": ["search for the step's paths with the learned potential PET-MAD and D3(BJ) (107 atoms): 7,677 s on 16 vCPUs (Intel Xeon).", "starts for a second search with the learned potential PET-MAD and D3(BJ) (107 atoms): 344 s on 8 vCPUs (AMD EPYC).", "searches for saddles and their ends with a learned potential, and not DFT (107 atoms): 227 s on one shared H100.", "r²SCAN+rVV10 relaxation in VASP, with the learned potential PET-MAD choosing the steps, 17 runs (103 to 107 atoms): 181 to 445 s each on 32 vCPUs (AMD EPYC, Intel Xeon).", "r²SCAN+rVV10 single point in VASP, after a rough start in RPBE, 20 runs (103 to 107 atoms): 155 to 312 s each on 32 vCPUs (AMD EPYC, Intel Xeon).", "r²SCAN+rVV10 relaxation of a molecule in VASP, with the learned potential PET-MAD choosing the steps, 3 runs (2 to 4 atoms): 81 to 112 s each on 8 vCPUs (AMD EPYC).", "r²SCAN+rVV10 single point of a molecule in VASP, after a rough start in RPBE, 3 runs (2 to 4 atoms): 94 to 109 s each on 8 vCPUs (AMD EPYC).", "r²SCAN+rVV10 search for saddles and their ends in VASP, with the learned potential PET-MAD choosing the steps (107 atoms): 4,071 s on 32 vCPUs (Intel Xeon).", "search for the lowest product with the learned potential PET-MAD and D3(BJ), 2 runs (107 atoms): 353 to 859 s each on 16 vCPUs (AMD EPYC).", "first guesses at the step's saddles with the learned potential PET-MAD and D3(BJ) (107 atoms): 371 s on 16 vCPUs (AMD EPYC).", "relaxations with a learned potential, and not DFT (103 atoms): 22 s on one shared H100.", "checks of the proposed structures with the learned potential PET-MAD and D3(BJ) (107 atoms): 44 s on 8 vCPUs (Intel Xeon).", "rev-vdW-DF2 single point of a molecule in VASP, after a rough start in RPBE, 2 runs (2 to 4 atoms): 27 to 34 s each on 8 vCPUs (AMD EPYC).", "RPBE single point of a molecule in VASP, after a rough start in RPBE, 2 runs (2 to 4 atoms): 16 to 20 s each on 8 vCPUs (AMD EPYC).", "HSE06-D3(BJ) single point of a molecule in VASP, after a rough start in RPBE, 2 runs (2 to 4 atoms): 26 to 30 s each on 8 vCPUs (AMD EPYC).", "rev-vdW-DF2 single point in VASP, after a rough start in RPBE, 8 runs (103 to 107 atoms): 125 to 186 s each on 16 vCPUs (AMD EPYC, Intel Xeon).", "RPBE single point in VASP, after a rough start in RPBE, 8 runs (103 to 107 atoms): 96 to 138 s each on 16 vCPUs (AMD EPYC, Intel Xeon).", "HSE06-D3(BJ) single point in VASP, after a rough start in RPBE, 8 runs (103 to 107 atoms): 161 to 331 s each on 32 vCPUs (AMD EPYC).", "r²SCAN+rVV10 force constants by finite differences in VASP, 8 runs (103 to 107 atoms): 2,151 to 5,728 s each on 32 vCPUs (AMD EPYC, Intel Xeon).", "r²SCAN+rVV10 force constants by finite differences in VASP, 2 runs (2 to 4 atoms): 263 to 481 s each on 8 vCPUs (AMD EPYC).", "search for adsorbed complexes with the learned potential PET-MAD and D3(BJ) (107 atoms): 834 s on 16 vCPUs (AMD EPYC)."]}